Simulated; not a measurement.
{"formula": "YbRh2", "space_group": "Fd-3m", "property": "magnetic moments under pressure", "method": {"name": "r²SCAN, from cells of slightly less and more volume with the shape and atoms relaxed, at 0 K", "program": "dft", "known_error": "In our tests of r²SCAN on three strongly magnetic metals, the net moment's fall with pressure was within 12% of the measured one in two of them, but three times too small in YFe₂, and in 29 crystals whose d ln m/d ln V was 1 or more, another meta-GGA found no magnetic order in half, and typically differed by a factor of two in the rest."}, "notes": ["The values leave out spin–orbit coupling.", "The remaining notes are on the crystal's structure and ground state.", "r²SCAN binds trivalent Yb too weakly, by about 0.6 eV for each Yb atom beyond its usual error, and divalent YbCl₂ by 0.4, in our tests against measurement. It also puts Yb's filled 4f levels too high, which narrows the gap of a compound of divalent Yb or closes it.", "r²SCAN can give a metal moments that are too large, or that the real one lacks, and can choose the wrong order."], "caution": "Some of these results are doubtful; see the notes after them.", "values": {"log_moment_slope_with_log_volume": null, "hydrostatic_bulk_modulus_GPa": 157}, "structure": {"origin_choice": 2, "cell": {"a": 7.462}, "sites": [["Yb", "8a", 0.125, 0.125, 0.125], ["Rh", "16d", 0.5, 0.5, 0.5]], "relaxed_in": "r²SCAN", "starting_structure": "a measured one from the Crystallography Open Database"}, "ground_state": {"method": "r²SCAN", "program": "dft", "energy_above_hull_meV_per_atom": 0, "magnetic_order": "antiferromagnetic"}, "notes_on_the_results": {"notes": ["With 2% less and more volume (steps of 0.02 in ln V), and the shape and atoms relaxed, in the same magnetic order, the pressure changes by +3.31 and −2.99 GPa, which is a bulk modulus of 157 GPa.", "The integral of the spin density's size, which is 0.16 μB per atom, changes by +0.50% when squeezed and by −2.07% when stretched. Those make no single slope, as where the spin state changes. The squeezed side alone gives a d ln m/d ln V of −0.25 and the stretched side −1.04, and neither counts as a result.", "Its elastic constants didn't settle whether the structure is mechanically stable, and these results are for it with its symmetry kept."]}, "run_times": {"this_property": ["r²SCAN relaxation in a fixed cell, 8 runs (12 atoms, 490 k-points, spin-polarised): from 95 s to 6.5 min (both of those: 1 step) on 16 vCPUs (AMD EPYC), summing to 29 min."]}}